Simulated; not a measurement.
{"formula": "Ba2NbO3N", "space_group": "Cmcm", "property": "effective masses", "method": {"name": "r²SCAN without spin–orbit coupling or phonons, as the bare bands' conductivity masses, averaged over each edge's carriers at 300 K", "program": "The DFT code and BoltzTraP2 26.3.1", "known_error": "In our tests against HSE06 with spin–orbit coupling, r²SCAN's mean masses were 8% off for the electrons of 12 semiconductors and 13% off for the holes of nine, which were mostly too light."}, "notes": ["A carrier's mass is the harmonic mean over directions.", "The distance to the next band is the least at one k-point, among the states within 0.1 eV of the edge.", "Values are capped at 50 mₑ. A heavier mass is only rough, and the interpolation's noise can make it far too light."], "structure": {"cell": {"a": 13.376, "b": 5.87, "c": 5.829}, "sites": [["Ba", "8g", 0.1449, 0.2356, 0.25], ["Nb", "4c", 0, 0.7291, 0.25], ["O", "4a", 0, 0, 0], ["O", "8g", 0.151, 0.7602, 0.25], ["N", "4b", 0, 0.5, 0]], "relaxed_in": "r²SCAN", "starting_structure": "a calculated one from the Open Quantum Materials Database"}, "values": {"electron_mass_mₑ": 0.32, "electron_masses_by_direction_mₑ": {"along c": 0.17, "along b": 0.3, "along a": "over 50"}, "electron_density_of_states_mass_mₑ": 1.1, "effective_density_of_conduction_states_at_300_K_per_cm3": 3.1e+19, "conduction_bottom_at": "Γ", "distance_to_the_next_conduction_band_eV": 1.05, "hole_mass_mₑ": 0.54, "hole_masses_by_direction_mₑ": {"along c": 0.25, "along b": 0.68, "along a": "over 50"}, "hole_density_of_states_mass_mₑ": 1.7, "effective_density_of_valence_states_at_300_K_per_cm3": 5.6e+19, "valence_top_at": "Γ", "distance_to_the_next_valence_band_eV": 0.76}, "ground_state": {"method": "r²SCAN", "program": "dft", "energy_above_hull_meV_per_atom": 0, "magnetic_order": "none"}, "notes_on_the_results": {"notes": ["Electrons, whose edge lies at Γ: 0.17 mₑ along c, 0.30 along b and 870 along a, with a harmonic mean of 0.32. Their density-of-states mass, with all bands and valleys, is 1.14 mₑ. At the edge's own wavevector, the next band lies 1.17 eV higher. Among the states within 0.1 eV of the edge, that vertical distance falls to about 1.05 eV.", "Holes, whose edge lies at Γ: 0.25 mₑ along c, 0.68 along b and 2200 along a, with a harmonic mean of 0.54. Their density-of-states mass, with all bands and valleys, is 1.71 mₑ. At the edge's own wavevector, the next band lies 0.82 eV lower. Among the states within 0.1 eV of the edge, that vertical distance falls to about 0.76 eV.", "The remaining notes are on the crystal's structure and ground state.", "At its size, the gap in r²SCAN is typically 20 to 40% too narrow, by our tests, and can be under half the real one."]}, "run_times": {"this_property": ["r²SCAN single point with band energies, 6 runs (14 atoms, 120 k-points): from 9 s (bands at 50 k-points) to 15 s (bands at 320 k-points) on 16 vCPUs (AMD EPYC), summing to 71 s.", "BoltzTraP2, band interpolation and Boltzmann transport (14 atoms, 2 bands, 569 irreducible k-points): 16 s on 4 vCPUs (AMD EPYC).", "Together these used 20 vCPU-minutes."]}}